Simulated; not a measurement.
{"formula": "Bi2(SO4)3", "space_group": "C2/c", "property": "Seebeck coefficient against doping and temperature", "of": {"carriers": "electrons"}, "method": {"name": "Boltzmann equation at a constant relaxation time, on HSE06's bands with spin–orbit coupling, as our own script fitted them to its levels and r²SCAN's", "program": "The DFT code and BoltzTraP2 26.3.1", "known_error": "In our only tests with gaps over 1 eV in r²SCAN, on three oxides and TiCoSb, whose gaps reach 2.2 eV, it fell short of all 14 measured coefficients, typically by a third. Our checks add no k-points between the lines that a note describes, so a value can occasionally be off by several times what they show, above all where many bands cross near an edge, as in a supercell."}, "notes": ["Each mass is that of one parabolic band with as many electrons and the same conductivity or Seebeck coefficient.", "The values without an axis are for grains of all orientations side by side. In so low a symmetry the axes are the conductivity's principal ones, which are found anew at each doping and temperature.", "While one sign of carrier conducts, the coefficient depends on how the relaxation time changes with energy, and not on its length. The second set of values has scattering in proportion to the density of states, which in doped crystals missed measurements by more, nearly always falling short, and sometimes had the wrong sign.", "Doping only moves the Fermi level in the static crystal's bands, which is crude at 10²¹ per cm³. Phonon drag and polarons are left out, and whether the crystal can be so doped or so heated isn't calculated.", "The remaining notes are on the crystal's structure and ground state.", "With spin–orbit coupling a gap in r²SCAN is usually too narrow, so it needn't be nearer the real one than the gap without."], "caution": "Some of these results are doubtful; see the notes after them.", "structure": {"cell": {"a": 17.425, "b": 6.807, "c": 8.354, "beta": 101.54}, "sites": [["Bi", "8f", 0.1498, 0.1051, 0.0526], ["S", "4e", 0, 0.9294, 0.25], ["S", "8f", 0.189, 0.4088, 0.6937], ["O", "8f", 0.0214, 0.1907, 0.8993], ["O", "8f", 0.0694, 0.0558, 0.2439], ["O", "8f", 0.1424, 0.409, 0.1659], ["O", "8f", 0.1516, 0.2544, 0.5847], ["O", "8f", 0.1982, 0.3521, 0.8697], ["O", "8f", 0.2286, 0.056, 0.3262]], "relaxed_in": "r²SCAN", "starting_structure": "a calculated one from the Materials Project"}, "values": {"net_doping_per_cm3": [1e+18, 1e+19, 1e+20, 1e+21], "seebeck_coefficient_microvolt_per_K": {"300 K": [-703, -505, -307, -114], "600 K": [-766, -568, -370, -175], "900 K": [-800, -602, -404, -206]}, "seebeck_coefficient_with_scattering_by_density_of_states_microvolt_per_K": {"300 K": [-694, -496, -298, -112], "600 K": [-754, -556, -357, -160], "900 K": [-790, -592, -394, -197]}, "seebeck_coefficient_by_axis_microvolt_per_K": {"best conducting": {"300 K": [-708, -510, -312, -117], "600 K": [-770, -572, -373, -178], "900 K": [-807, -608, -410, -214]}, "second": {"300 K": [-690, -491, -293, -99], "600 K": [-751, -553, -355, -160], "900 K": [-784, -586, -387, -190]}, "third": {"300 K": [-729, -530, -333, -149], "600 K": [-791, -593, -394, -195], "900 K": [-809, -610, -412, -209]}}, "conductivity_over_relaxation_time_1e18_per_ohm_m_s": {"300 K": [0.0042, 0.042, 0.41, 3.6], "600 K": [0.0033, 0.032, 0.32, 2.9], "900 K": [0.0027, 0.027, 0.27, 2.5]}, "conductivity_over_relaxation_time_by_axis_1e18_per_ohm_m_s": {"best conducting": {"300 K": [0.007, 0.069, 0.69, 6.1], "600 K": [0.0055, 0.055, 0.55, 5.0], "900 K": [0.0046, 0.046, 0.46, 4.3]}, "second": {"300 K": [0.0046, 0.045, 0.44, 3.5], "600 K": [0.0031, 0.031, 0.31, 2.7], "900 K": [0.0024, 0.024, 0.24, 2.1]}, "third": {"300 K": [0.0011, 0.011, 0.11, 1.1], "600 K": [0.0011, 0.011, 0.11, 1.1], "900 K": [0.00098, 0.0098, 0.098, 0.95]}}, "fermi_level_above_the_conduction_band_bottom_eV": {"300 K": [-0.16, -0.1, -0.04, 0.04], "600 K": [-0.37, -0.25, -0.13, 0.01], "900 K": [-0.59, -0.41, -0.23, -0.04]}, "conductivity_mass_in_electron_masses": {"300 K": [6.7, 6.7, 6.8, 7.9], "600 K": [8.7, 8.7, 8.8, 9.6], "900 K": [11, 11, 11, 11]}, "seebeck_mass_in_electron_masses": {"300 K": [5.1, 5.1, 5.0, 4.2], "600 K": [4.1, 4.1, 4.1, 3.8], "900 K": [3.6, 3.6, 3.6, 3.4]}, "highest_power_factor_over_relaxation_time_1e10_W_per_m_K2_s": {"300 K": 5.6, "600 K": 9.0, "900 K": 10}, "doping_at_that_power_factor_per_cm3": {"300 K": 4e+20, "600 K": 9e+20, "900 K": 1e+21}, "seebeck_coefficient_at_that_power_factor_microvolt_per_K": {"300 K": -180, "600 K": -181, "900 K": -206}, "gap_of_these_bands_eV": 4.87}, "ground_state": {"method": "r²SCAN", "program": "dft", "energy_above_hull_meV_per_atom": 0, "magnetic_order": "none"}, "notes_on_the_results": {"notes": ["The electrons are so heavy that they may hop rather than move in bands, which the calculation assumes.", "The bands are r²SCAN's, corrected by a fit to HSE06's own levels at 34 k-points. Near the edges the fit misses a point that is left out of it by about 7 meV, on average.", "The bands have a gap of 4.87 eV, against a gap of 3.91 eV in r²SCAN with spin–orbit coupling.", "Within 0.3 eV of their bottom, the conduction bands have minima at the zone-boundary point k = (0.5, 0.5, 0) (one valley), at a point near k = (0.75, 0.38, 0.02) (one valley, 0.21 eV higher) and at the zone-boundary point k = (0.5, 0.5, −0.5) (one valley, 0.28 eV higher). Here k is in the reciprocal axes of the conventional cell. Valleys with a barrier of under 15 meV between them count as one. Where two bands cross, the interpolation can make the crossing look like a valley.", "The sums count the calculated bands' states within 1.2 eV of the band edges, with BoltzTraP2's limit on the Fermi function's argument (fd._FD_XMAX) set to 60. For the second set, our script finds the mean squared velocity at each energy in bins of 0.005 meV, on up to eight randomly shifted k-meshes.", "BoltzTraP2 interpolated the bands from 865 k-points that symmetry leaves distinct, and misses further points near the edges by about 2 meV. The crystal's lattice planes lie up to 8.5 Å apart, so each k-point near a band edge was put on a line of 16 across the zone, at right angles to those planes. As a check, the sums were repeated with lines of half as many, and with a Fourier series that is smoother from one line to the next, each time with other random shifts. That changes the given tables of Seebeck coefficients and conductivities by 1% or less, with a coefficient's size taken as at least 86 μV/K and at most 500.", "The highest power factor is sought among the dopings of 10¹⁷ to 10²¹ per cm³ that give the coefficient the carriers' own sign, and leave the Fermi level within 0.5 eV of the gap. At 900 K it is still rising at one of those limits.", "The remaining notes are on the crystal's structure and ground state.", "Learned potentials relaxed some other structures of this formula and put them higher, and DFT didn't calculate them, so one may still be lower.", "Without spin–orbit coupling, a wide gap in r²SCAN of an oxide of Bi is typically within about 10% of the measured edge of absorption."]}, "run_times": {"this_property": ["r²SCAN+SOC single point with band energies, 19 runs (34 atoms, 30 k-points): from 28 s (bands at 4 k-points) to 9.8 min (bands at 59 k-points) on 16 vCPUs, summing to 49 min.", "Gaussian-process model of a hybrid's correction to the bands, 3 runs: 1 to 2 s each on 4 vCPUs (AMD EPYC), summing to 5 s.", "HSE06+SOC single point with band energies, 5 runs (34 atoms, 9 k-points, bands at 6 k-points, light settings): 2.1 to 2.7 min each on 32 vCPUs (AMD EPYC), summing to 12 min.", "BoltzTraP2, band interpolation and Boltzmann transport, 3 runs (34 atoms, 22 bands): from 21 s to 24 s (both of those: 865 irreducible k-points) on 4 vCPUs (AMD EPYC), summing to 67 s.", "BoltzTraP2, band interpolation and search for valleys (34 atoms, 22 bands, 158 irreducible k-points): 2 s on 4 vCPUs (AMD EPYC).", "Together these used 20 vCPU-hours."]}}